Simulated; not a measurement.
{"formula": "Ba2ZnAsP", "space_group": "Pmmn", "property": "band gap under pressure", "method": {"name": "r²SCAN+rVV10, from cells of slightly less and more volume with the shape and atoms relaxed, at 0 K", "program": "dft", "known_error": "In our tests of r²SCAN on nine mostly stiff crystals without moments, the gap's dE/d ln V was on average 1.0 eV from the measured one and its dE/dP 7 meV per GPa, though a soft crystal's error per GPa can be many times that."}, "caution": "Some of these results are doubtful; see the notes after them.", "structure": {"origin_choice": 2, "cell": {"a": 4.303, "b": 8.47, "c": 8.092}, "sites": [["Ba", "4e", 0.25, 0.0188, 0.2283], ["Zn", "2a", 0.25, 0.25, 0.5916], ["As", "2a", 0.25, 0.25, 0.8921], ["P", "2b", 0.25, 0.75, 0.5544]], "relaxed_in": "r²SCAN+rVV10", "starting_structure": "a calculated one from the Alexandria database"}, "values": {"gap_slope_with_pressure_meV_per_GPa": -12.4, "gap_slope_with_log_volume_eV": 0.54, "least_direct_gap_slope_with_log_volume_eV": -0.02, "hydrostatic_bulk_modulus_GPa": 43.6}, "ground_state": {"method": "r²SCAN+rVV10", "program": "dft", "energy_above_hull_meV_per_atom": 33, "band_gap_eV": 0.29, "magnetic_order": "none"}, "notes_on_the_results": {"notes": ["With 1% less and more volume (steps of 0.01 in ln V), and the shape and atoms relaxed, the pressure changes by +0.45 and −0.42 GPa, which is a bulk modulus of 43.6 GPa. Each 1% of volume changes a by 0.33%, b by 0.39% and c by 0.28%.", "The r²SCAN+rVV10 gap changes by −6 meV when squeezed and by +5 meV when stretched, so dE/d ln V is 0.54 eV and dE/dP is −12.4 meV per GPa.", "The least direct gap changes by 0 meV when squeezed and by −1 meV when stretched, so its dE/d ln V is −0.02 eV and its dE/dP is 0.5 meV per GPa.", "A slope of under 1 eV in the volume is within the method's error, so even its sign is unsure.", "The remaining notes are on the crystal's structure and ground state.", "In r²SCAN+rVV10, a gap as narrow as this crystal's is often half the real one, or less."]}, "run_times": {"this_property": ["r²SCAN+rVV10 relaxation in a fixed cell, 6 runs (10 atoms, 144 k-points): from 9 s (1 step) to 17 s (4 steps) on 16 vCPUs (AMD EPYC), summing to 82 s.", "r²SCAN+rVV10 single point with band energies, 3 runs (10 atoms, 72 k-points, bands at 111 k-points): 11 to 15 s each on 16 vCPUs (AMD EPYC), summing to 38 s.", "Together these used 32 vCPU-minutes."]}}